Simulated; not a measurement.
{"formula": "Mg6RhSn2", "space_group": "P-62m", "property": "optical response and colour of a metal", "method": {"name": "r²SCAN", "program": "dft", "known_error": "In our tests on 21 metals, its reflectance near 633 nm missed the measured one by 4 percentage points in the median, but by 19 to 28 in copper, TiN and AuAl₂, and in an earlier test by 38 in VN."}, "notes": ["The spectrum is that of independent particles, without local fields or spin–orbit coupling. The free electrons' damping isn't calculated, but taken as 0.1 eV. The transitions between bands are smeared by 0.1 eV, and their lifetimes, which would smooth peaks and dips, are left out.", "A reflectance is a flat surface's at normal incidence, and the colour is that of its mirror reflection in daylight. They and ε are means over polarisations. The film is free-standing and has that mean ε, and the sunlight is AM1.5G. The sphere is far smaller than the wavelength, and a value for a range is a mean over photon energy. The dip is the lowest clear local minimum from 390 to 750 nm, and its place is only rough.", "The lowest plasmon is taken as the first energy at which ε₁ rises through zero with an ε₂ under 2, or under 5 if that zero is sharp. The strongest peak of energy loss can lie far higher. Over 8 eV ε₁ often grazes zero, so the plasmon can be many eV wide, and another zero could have counted. Its energy hasn't been tested against measurement."], "structure": {"cell": {"a": 8.032, "c": 3.366}, "sites": [["Mg", "3f", 0.3576, 0, 0], ["Mg", "3g", 0.7462, 0, 0.5], ["Rh", "1a", 0, 0, 0], ["Sn", "2d", "1/3", "2/3", 0.5]], "relaxed_in": "r²SCAN", "starting_structure": "a calculated one from the Alexandria database"}, "values": {"unscreened_plasma_energy_of_free_electrons_eV": 4.69, "least_unscreened_plasma_energy_over_polarisations_eV": 3.95, "polarisation_of_plasmon_and_onset": "along c", "lowest_plasmon_eV": 12.23, "interband_onset_eV": null, "reflectance_percent": {"450 nm": 60, "550 nm": 61, "633 nm": 65, "650 nm": 64}, "permittivity_at_633_nm": {"ε1": -1.3, "ε2": 33}, "dip_in_reflectance": {"wavelength_nm": 470, "reflectance_percent": 59}, "interband_ε2": {"0.5 eV": 50, "0.75 eV": 32, "1 eV": 20, "1.25 eV": 17, "1.5 eV": 23, "2 eV": 33, "3 eV": 19, "5 eV": 3.7}, "plasmonic_quality_−ε1/ε2_at_633_nm": 0.04, "colour_CIELAB": {"L*": 83, "a*": 3, "b*": 2, "C*": 3}, "sunlight_absorbed_by_an_opaque_piece_percent": 37, "daylight_through_a_10_nm_film_percent": 16, "width_of_hyperbolic_range_eV": 0.02, "absorption_of_a_small_sphere_in_water_um2_per_um3": {"400 to 700 nm": 12, "700 to 1350 nm": 4.1}, "mean_interband_ε2_from_800_to_2500_nm": 26}, "ground_state": {"method": "r²SCAN", "program": "dft", "energy_above_hull_meV_per_atom": 41, "magnetic_order": "none"}, "notes_on_the_results": {"notes": ["The free electrons' plasma energy is 4.69 eV (3.9 across c and 5.9 along c). The plasmon is given for light polarised along c, where the crystal conducts best. With the transitions between bands, the lowest plasmon lies at 12.23 eV, where that polarisation's ε₁ rises through zero and ε₂, with the free electrons' part, is 0.41.", "Up to 8 eV, the mean ε₂ of the transitions between bands has a local peak of 32 at 1.9 eV. For light polarised along c, the ε₂ of the transitions between bands is already over 1 at 0.3 eV, the lowest energy that is looked at, so no onset is given. A clear window, in which it stays under 1 just above the plasmon, is looked for only where the plasmon lies under 5 eV.", "At 633 nm, by axis, ε is 3.7 + 42i across c and −11 + 16i along c. Depending on the polarisation, it reflects 64% across c and 67% along c, a contrast of 3 points.", "The absorption of a small sphere of it in water has no strong, clear peak between 0.5 and 5 eV, but rises to 103 μm² per μm³ by 5 eV. The sphere's plasmon needs ε₁ near −3.5 and a small ε₂.", "From 0.97 eV to 2.00 eV, ε₁ is negative for one polarisation and positive for another. But to count as hyperbolic it has to be larger in size than ε₂ in both, and no such range is 0.05 eV wide. Within that stretch it comes nearest at 1.37 eV, where ε is 17 + 17i across c and −21 + 20i along c."]}, "run_times": {"this_property": ["r²SCAN single point with independent-particle optics (9 atoms, 468 k-points, 113 bands, k·p interpolation between the k-points): 97 s on 4 vCPUs (AMD EPYC)."]}}